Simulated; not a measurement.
{"film": "amorphous In–Ga–Zn oxide (In:Ga:Zn = 1:4:1)", "defect": "an oxygen vacancy", "method": "Plane-wave PAW DFT in VASP 6.6.1, with the potentials In_d, Ga_d_GW, Zn, O and H, at 450 eV, in a periodic amorphous cell of about 72 metal atoms, made self-consistent at the one k-point (¼, ¼, ¼). Each run begins with a rough one in PBEsol, which in a charged cell gives a BRMIX warning, as it starts from neutral atoms. Every run is a single point at a structure that r²SCAN relaxed in our DFT code, in a cell that a learned potential had quenched. A defect's structure is a minimum from a search about one site. It needn't be the lowest there, nor its charge the stable one. The cell has one defect for about 100 O, and a uniform background cancels any charge. Its O are matched to the perfect film's by the least movement, which also names any vacant site, and a distance from the defect is from the nearest of that site and its H. r²SCAN and LAK are meta-GGAs, and HSE06 is a screened hybrid. A hyperfine coupling, as ESR or ENDOR sees it, is between the cell's one unpaired electron and a nucleus, with the atoms at rest, scalar relativity and no spin–orbit coupling. It has an isotropic (Fermi contact) part and a dipolar one, and its principal values include both. The core's polarisation is included for O, and left out for the metals. The nuclear g-factors are 5.586 for ¹H, −0.758 for ¹⁷O, 1.231 for ¹¹⁵In, 1.344 for ⁶⁹Ga and 0.350 for ⁶⁷Zn, from PySCF's table. An atom's spin is that within its own sphere, so the atoms' spins add up to less than one, and H's small sphere holds only about 37% of a neutral H atom's. The spread is the share of the atoms over which the spin lies, by the participation ratio of their spins' sizes. The pattern's standard deviation is that in field of all the ESR lines together, resolved splittings included, from the couplings of all the cell's In, Ga and H, taken as those isotopes, over all directions, at a g of 2 and in a much greater field. It isn't one line's width, and where one nucleus gives most of it, ESR may see separate lines. In, Ga and Zn count as bonded to O within 2.65, 2.35 and 2.5 Å, and to H within 2.45, 2.2 and 2.25, and H to O within 1.3.", "film's_making": "The film is modelled by 8 cubic, periodic and stoichiometric cells of 174 atoms, with no surface and no hydrogen of their own. A learned potential cooled each from a melt, at 10 K/ps from 1,900 to 700 K, at no pressure. r²SCAN relaxed the cells to zero pressure, though a cube keeps a shear stress of about 1 GPa, and aged them: it put a vacancy (neutral, and +2) or a proton at each O, or a hydride beside each metal atom, relaxed, undid that and relaxed again, and kept any form that was over 0.04 eV lower with no O–O or metal–metal bond. A wider search can still find lower ones. A sputtered or ALD film isn't made so, and its structure may differ.", "known_errors": "Such a form is almost never the stable one, and many sites have none. Of about 2,100, 99% lay over the mean of the two neighbouring charges in HSE06, and a neutral H atom by 1.7 to 3.2 eV. In eight small radicals in r²SCAN, each element's largest principal values were on average within 3% of those of PySCF with all electrons. In another, whose spin lies in a p orbital of O, r²SCAN's isotropic part there was 50% too large, and HSE06's 4%. At a Zn with spin in its d shell, the core's term that is left out can exceed the isotropic coupling. In six defects' cells in r²SCAN, four k-points moved the largest isotropic coupling by at most 3%, though in three the gap closed, so a larger cell, which wasn't tried, might not hold the electron so. LAK's and HSE06's values are at r²SCAN's structure, and would differ at their own. No second code has repeated a film.", "lab_check": "Against the largest principal values at ten nuclei, of interstitial Zn in ZnSe, H in CaF₂, muonium in MgO and the radicals ZnH, GaO and InO, HSE06's median miss was 5%, with eight within 30%, which passes our bars of 15% and three quarters. r²SCAN's was 5%, and LAK's 6%. But the only Ga and In among them, in GaO and InO, were 46 and 68% too small in HSE06, 30 and 44% in r²SCAN, and 10 and 12% in LAK. We found no measured coupling of a vacancy, or in a film.", "series": "Hyperfine couplings: oxygen vacancies in amorphous In–Ga–Zn oxide (In:Ga:Zn = 1:4:1)", "cell": {"name": "cell 4, site 108", "atoms_with_no_defect": "In12 Ga48 Zn12 O102", "side_Å": 12.87, "film's_density_g/cm³": 5.53}, "charge": "+1", "metals_about_the_vacant_site_in_the_perfect_film": "Ga2Zn", "atoms_within_4_Å_of_the_defect_or_described_below,_by_their_numbers_in_this_cell,_xyz_in_Å": "the vacant site: 0.00 0.00 0.00; Ga 21: -1.08 -1.29 -0.35; O 152: 1.73 0.17 1.73; Ga 34: 0.20 0.98 2.27; O 163: -1.86 -0.14 -1.76; O 108: -1.37 1.62 1.55; Zn 63: -0.64 1.23 -2.25; O 97: 0.03 -2.34 1.36; Ga 39: 1.70 -1.69 1.59; O 157: -0.17 -2.45 -1.54; O 93: 1.20 1.13 -2.92; O 168: -2.71 -1.97 0.28; O 145: 2.65 -2.18 0.08; Ga 20: 1.63 -2.84 -1.36; O 102: -1.40 2.91 -1.57; O 160: 3.30 0.90 -1.32; Ga 27: 2.63 -0.05 -2.78; O 154: 0.57 2.77 2.59; O 80: 1.31 3.63 -0.36; Ga 49: -3.03 1.06 2.23; O 151: -0.31 0.24 3.92; O 120: -2.61 -0.64 2.91; Ga 55: 2.71 2.67 -1.14; Ga 54: -3.42 -0.08 -2.77; Ga 46: -0.73 -3.85 2.11; In 6: -3.32 -4.06 -0.22", "about_this_form": ["In r²SCAN this form's highest filled level lies over the conduction edge or within 0.6 eV of it, so in a larger cell the band may take its electrons.", "The perfect film here is a lower form of the cell, to which the search for this defect led."], "electrons": "one more than O²⁻, OH⁻, H⁻ and H₂ need", "spin's_spread": {"r²SCAN": 0.027, "LAK": 0.027, "HSE06": 0.022}, "atom_with_the_most_spin_in_its_sphere": {"r²SCAN": "Ga 21", "LAK": "Ga 21", "HSE06": "Ga 21"}, "nuclei,_which_are_any_H_and_the_atoms_with_the_most_spin_or_contact_density": [{"nucleus": "⁶⁹Ga of atom 21", "neighbours": "O at 1.87, 1.89, 1.98 and 2.30 Å; nearest metal Ga at 3.13 Å", "from_the_defect_Å": 1.72, "in_the_perfect_film": "O at 1.81, 1.84, 1.86 and 1.91 Å; nearest metal Zn at 2.84 Å", "moved_from_there_Å": 0.24, "spin_in_s,_p_and_d": {"r²SCAN": "0.169 0.102 0.000", "LAK": "0.173 0.100 -0.001", "HSE06": "0.179 0.104 0.004"}, "isotropic_coupling_MHz": {"r²SCAN": 3353, "LAK": 3486, "HSE06": 3511}, "principal_values_MHz": {"r²SCAN": [3291, 3293, 3476], "LAK": [3418, 3421, 3618], "HSE06": [3446, 3447, 3638]}}, {"nucleus": "¹⁷O of atom 163", "neighbours_(and_how_many_O_each_metal_has)": "Ga at 1.86 Å (4 O), Zn at 1.90 Å (4 O), Ga at 1.98 Å (4 O)", "from_the_defect_Å": 2.57, "in_the_perfect_film": "Ga at 1.82 Å (4 O), Ga at 1.91 Å (4 O), Zn at 2.04 Å (5 O)", "moved_from_there_Å": 0.14, "spin_in_s,_p_and_d": {"r²SCAN": "0.013 0.035 0.000", "LAK": "0.013 0.041 0.000", "HSE06": "0.014 0.034 0.000"}, "isotropic_coupling_MHz": {"r²SCAN": -120, "LAK": -120, "HSE06": -125}, "principal_values_MHz": {"r²SCAN": [-113, -113, -134], "LAK": [-113, -113, -134], "HSE06": [-117, -118, -139]}}, {"nucleus": "¹⁷O of atom 97", "neighbours_(and_how_many_O_each_metal_has)": "Ga at 1.80 Å (4 O), Ga at 1.85 Å (4 O), Ga at 2.30 Å (4 O)", "from_the_defect_Å": 2.71, "in_the_perfect_film": "Ga at 1.80 Å (4 O), Ga at 1.81 Å (4 O)", "moved_from_there_Å": 0.24, "spin_in_s,_p_and_d": {"r²SCAN": "0.013 0.027 0.000", "LAK": "0.013 0.031 0.000", "HSE06": "0.014 0.027 0.000"}, "isotropic_coupling_MHz": {"r²SCAN": -122, "LAK": -123, "HSE06": -127}, "principal_values_MHz": {"r²SCAN": [-117, -117, -133], "LAK": [-117, -118, -134], "HSE06": [-121, -121, -138]}}, {"nucleus": "⁶⁹Ga of atom 54", "neighbours": "O at 1.81, 1.86, 1.86 and 1.88 Å; nearest metal Ga at 3.00 Å", "from_the_defect_Å": 4.4, "in_the_perfect_film": "O at 1.82, 1.84, 1.89 and 1.90 Å; nearest metal Ga at 3.07 Å", "moved_from_there_Å": 0.19, "spin_in_s,_p_and_d": {"r²SCAN": "0.010 0.007 0.001", "LAK": "0.010 0.007 0.001", "HSE06": "0.009 0.007 0.001"}, "isotropic_coupling_MHz": {"r²SCAN": 199, "LAK": 186, "HSE06": 182}, "principal_values_MHz": {"r²SCAN": [194, 194, 208], "LAK": [181, 181, 197], "HSE06": [177, 177, 192]}}, {"nucleus": "⁶⁹Ga of atom 46", "neighbours": "O at 1.83, 1.85, 1.89 and 1.94 Å; nearest metal Ga at 3.13 Å", "from_the_defect_Å": 4.45, "in_the_perfect_film": "O at 1.81, 1.86, 1.89 and 1.94 Å; nearest metal Ga at 3.12 Å", "moved_from_there_Å": 0.11, "spin_in_s,_p_and_d": {"r²SCAN": "0.009 0.006 0.001", "LAK": "0.009 0.006 0.001", "HSE06": "0.008 0.006 0.001"}, "isotropic_coupling_MHz": {"r²SCAN": 183, "LAK": 168, "HSE06": 160}, "principal_values_MHz": {"r²SCAN": [179, 179, 191], "LAK": [164, 164, 177], "HSE06": [156, 157, 168]}}, {"nucleus": "¹¹⁵In of atom 6", "neighbours": "O at 2.11, 2.13, 2.16, 2.23, 2.24 and 2.27 Å; nearest metal Ga at 3.03 Å", "from_the_defect_Å": 5.25, "in_the_perfect_film": "O at 2.08, 2.15, 2.17, 2.21, 2.24 and 2.25 Å; nearest metal Ga at 3.00 Å", "moved_from_there_Å": 0.06, "spin_in_s,_p_and_d": {"r²SCAN": "0.004 0.001 0.000", "LAK": "0.003 0.001 0.000", "HSE06": "0.003 0.001 0.000"}, "isotropic_coupling_MHz": {"r²SCAN": 109, "LAK": 89, "HSE06": 93}, "principal_values_MHz": {"r²SCAN": [107, 107, 112], "LAK": [87, 87, 92], "HSE06": [92, 92, 97]}}], "ESR_pattern's_standard_deviation_mT": {"whole": {"r²SCAN": 135.4, "LAK": 140.3, "HSE06": 141.2}, "without_the_nucleus_that_adds_most": {"r²SCAN": 19.4, "LAK": 16.5, "HSE06": 16.6}}, "run_times": ["r²SCAN single point with spin, and hyperfine couplings, in VASP (173 atoms): 2,478 s on 16 vCPUs (AMD EPYC).", "LAK single point with spin, and hyperfine couplings, in VASP (173 atoms): 2,956 s on 16 vCPUs (AMD EPYC).", "HSE06 single point with spin, and hyperfine couplings, in VASP (173 atoms): 3,504 s on 32 vCPUs (AMD EPYC)."]}